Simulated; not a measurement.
{"formula": "TaNbIr2Sn2", "space_group": "Pm", "property": "Mössbauer parameters", "of": {"nucleus": "119Sn"}, "method": {"name": "r²SCAN", "program": "dft", "known_error": "In our tests its isomer shifts missed 27 measured ones by 0.12 mm/s on average, and its splittings were typically a quarter off, and too large for tin(II)."}, "notes": ["The parameters are for atoms at rest. Velocities are for the γ ray of 23.87 keV. The splitting has the sign of eQVzz, for the excited level's tabulated quadrupole moment Q of −132 mb (Stone, IAEA, INDC(NDS)-0833, 2021). A site's number counts its element's sites in the structure's order.", "The isomer shift is against CaSnO₃ or SnO₂, from the density at the nucleus by a straight line that is fitted to the measured shifts of 27 sites. How well it ranks similar crystals hasn't been tested.", "Spin–orbit coupling is left out, which can move the gradients at and beside Ta, Ir and Sn. In our tests it moved some heavy elements' by next to nothing, and Bi's in Bi₂Se₃ by over half.", "Where the asymmetry is near 1, the signs and Vzz's axis say little.", "The remaining notes are on the crystal's structure and ground state.", "In an intermetallic compound, boride, carbide or silicide of a transition metal, the gap in r²SCAN can be too wide as well as too narrow."], "structure": {"cell": {"a": 8.766, "b": 4.383, "c": 13.148, "beta": 109.47}, "sites": [["Ta", "1a", 0, 0, 0], ["Ta", "1a", 0.2498, 0, 0.5], ["Ta", "1a", 0.5, 0, 0.0002], ["Ta", "1b", 0.125, 0.5, 0.75], ["Nb", "1a", 0.7501, 0, 0.5003], ["Nb", "1b", 0.375, 0.5, 0.2502], ["Nb", "1b", 0.625, 0.5, 0.7503], ["Nb", "1b", 0.875, 0.5, 0.25], ["Ir", "1a", 0.1876, 0, 0.875], ["Ir", "1a", 0.4368, 0, 0.3756], ["Ir", "1a", 0.6878, 0, 0.876], ["Ir", "1a", 0.9386, 0, 0.3754], ["Ir", "1b", 0.0621, 0.5, 0.1242], ["Ir", "1b", 0.3114, 0.5, 0.6248], ["Ir", "1b", 0.562, 0.5, 0.1243], ["Ir", "1b", 0.8138, 0.5, 0.6257], ["Sn", "1a", 0.1249, 0, 0.2498], ["Sn", "1a", 0.3752, 0, 0.7501], ["Sn", "1a", 0.625, 0, 0.2502], ["Sn", "1a", 0.875, 0, 0.7504], ["Sn", "1b", 0.25, 0.5, -0.0001], ["Sn", "1b", 0.5003, 0.5, 0.5005], ["Sn", "1b", 0.75, 0.5, 0.0002], ["Sn", "1b", 0.9998, 0.5, 0.5]], "relaxed_in": "r²SCAN", "starting_structure": "a calculated one from the Open Quantum Materials Database"}, "values": {"sites": {"Sn1": {"isomer_shift_mm_per_s": 1.35, "quadrupole_splitting_mm_per_s": -0.07, "Vzz_1e21_V_per_m2": 0.89, "asymmetry": 0.13, "Vzz_axis": "at 54° to its shortest bond (to Ir)"}, "Sn2": {"isomer_shift_mm_per_s": 1.33, "quadrupole_splitting_mm_per_s": -0.06, "Vzz_1e21_V_per_m2": 0.73, "asymmetry": 0.19, "Vzz_axis": "at 29° to its shortest bond (to Ir)"}, "Sn3": {"isomer_shift_mm_per_s": 1.37, "quadrupole_splitting_mm_per_s": 0.05, "Vzz_1e21_V_per_m2": -0.52, "asymmetry": 0.79, "Vzz_axis": "along b"}, "Sn4": {"isomer_shift_mm_per_s": 1.33, "quadrupole_splitting_mm_per_s": 0.05, "Vzz_1e21_V_per_m2": -0.55, "asymmetry": 0.26, "Vzz_axis": "towards a neighbouring Ir"}, "Sn5": {"isomer_shift_mm_per_s": 1.31, "quadrupole_splitting_mm_per_s": -0.04, "Vzz_1e21_V_per_m2": 0.44, "asymmetry": 0.88, "Vzz_axis": "along a"}, "Sn6": {"isomer_shift_mm_per_s": 1.35, "quadrupole_splitting_mm_per_s": 0.06, "Vzz_1e21_V_per_m2": -0.69, "asymmetry": 0.5, "Vzz_axis": "at 31° to its shortest bond (to Ir)"}, "Sn7": {"isomer_shift_mm_per_s": 1.31, "quadrupole_splitting_mm_per_s": 0.07, "Vzz_1e21_V_per_m2": -0.9, "asymmetry": 0.06, "Vzz_axis": "at 55° to its shortest bond (to Ir)"}, "Sn8": {"isomer_shift_mm_per_s": 1.33, "quadrupole_splitting_mm_per_s": 0.05, "Vzz_1e21_V_per_m2": -0.57, "asymmetry": 0.0, "Vzz_axis": "towards a neighbouring Ir"}}, "mean_isomer_shift_mm_per_s": 1.33}, "ground_state": {"method": "r²SCAN", "program": "dft", "energy_above_hull_meV_per_atom": 0, "magnetic_order": "none"}, "notes_on_the_results": {"notes": ["By Löwdin's projections, Sn1's valence shell holds 1.33 s and 3.03 p electrons, of which the p orbital along the axis of Vzz holds 1.01 electrons, and the two across it 1.01 each on average; Sn2's valence shell holds 1.34 s and 3.05 p electrons, of which the p orbital along the axis of Vzz holds 1.02 electrons, and the two across it 1.02 each on average; Sn7's valence shell holds 1.33 s and 3.04 p electrons, of which the p orbital along the axis of Vzz holds 1.01 electrons, and the two across it 1.01 each on average. These counts move charge from anions to cations, so they compare only between sites with like neighbours, and to about 0.03 electron. In our tests an imbalance of under 0.2 electron followed the gradient poorly. In a few test crystals an s electron was worth about +3.6 mm/s of shift, and a p electron −0.4."]}, "run_times": {"this_property": ["r²SCAN single point with electric field gradients (24 atoms, 72 k-points): 17 s on 16 vCPUs (AMD EPYC).", "r²SCAN single point (24 atoms, 72 k-points): 64 s on 16 vCPUs (Intel Xeon).", "Together these used 22 vCPU-minutes."]}}